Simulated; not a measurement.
{"step": "CH* → C* + H*", "face": "θ-CuAl₂(001)", "about": "Part of a network of reactions for the thermal atomic layer deposition of CuAl2 on itself. The slab was cut from the crystal at rev-vdW-DF2's lattice (a = 6.044, c = 4.870 Å), and is 7.1 Å thick, with its lowest 55% of atoms held and Al outermost. In rev-vdW-DF2 it had the lowest surface energy of 29 endings of 9 low-index faces that aren't polar, each in its smallest cell, at chemical potentials midway between those of the film's equilibria with its two neighbouring solids. In rev-vdW-DF2's tests of this slab with Cl, CO and an adatom, a finer k-mesh than the energies' moved an energy of adsorption by up to 0.07 eV (5.8%), a wider cell (where the site was the same) by 0.02 eV (1.8%), and more held layers by 0.10 eV (8.0%), where the percentages are of those energies' mean size. The film is taken to be this form of the crystal, though it may grow in another, or be amorphous.", "method": "Plane-wave PAW DFT in our DFT code. rev-vdW-DF2 made the structures and vibrations, from starts that learned potentials proposed, and r²SCAN+rVV10, optB88-vdW and RPBE are single points on those structures. optB88-vdW is close kin to rev-vdW-DF2, so their agreement shows little, and RPBE has no dispersion, so it binds large fragments too weakly. A star marks what is adsorbed. Each fragment is alone in its cell on a clean face, where a film that grows is crowded and rough. Energies are electronic, with no zero-point energy unless they say so. The slab is Al64Cu24, with its lowest 48 atoms held, in a cell of 1.46 nm² by 22.5 Å, with a dipole correction. Its k-mesh is 3×3 for structures and 3×3 for energies, which are extrapolated from a Gaussian smearing of 0.2 eV. Each energy had a search for lower electronic states. rev-vdW-DF2's also tested for a magnet, and the other methods have spin only where it found one. Wavenumbers are with the slab held still, so by the reduced mass the stretch of a bond to one of its atoms is too low, by up to about half where that atom is much the lighter. Reactants and products are each at their lowest found, and apart, from runs that aren't among those timed here. Atoms count as bonded within 1.22 times the sum of their covalent radii plus 0.1 Å, and hollows of different stacking aren't told apart.", "search": "The learned potential PET-MAD began 18 scans and 40 guesses with the bonds half made, and refined the lowest, which it also tried at 24 other places. Another learned potential climbed from 32 copies of the lowest tops. DFT tried 4 of the lowest paths, and a lower one may exist. Moves between sites and conformers are taken to be faster than the step. One calculator jumped between all these structures, which is the likely cause of any warning on its trajectory's energy.", "known_errors": ["Against 15 barriers of small molecules on Ru, Rh, Ir and NiAl, derived from measurements (three are those of functionals that match molecular beams, one of them RPBE), the mean absolute error was 0.41 eV (46% of the mean size) in rev-vdW-DF2, 0.50 (55%) in r²SCAN+rVV10, 0.35 (39%) in optB88-vdW and 0.16 (18%) in RPBE. On average rev-vdW-DF2 put the 7 from the gas 0.56 eV (77%) too low, the 5 splittings on the surface 0.29 eV (31%) too low and the 3 recombinations 0.28 eV (22%) too high. In rev-vdW-DF2, 29 differences between them of over 0.2 eV (0.87 on average) were 58% off, and 86% had the right sign. So rev-vdW-DF2 missed our pass mark (0.2 eV and 25%, with differences under 50% off and 85% right in sign). RPBE met it. Trends between faces are barely tested. No measured case had a halogen, a precursor or a large ligand, or was on Mo or a silicide.", "A random 162 steps were searched again on PET-MAD alone, about three times as hard and from another seed. In rev-vdW-DF2 its top was over 0.1 eV lower (about 14% of a typical barrier) in 24, and that much higher in 11. Only 10 of the lower ones were converged saddles that lead to the products, and those were at most 0.5 eV lower.", "As a test of the program alone, VASP made r²SCAN+rVV10 single points on the same structures for 1099 steps of smaller fragments without spin. Its barriers differed from our DFT code's by a mean 0.004 eV (0.6% of their mean size), and by at most 0.03."], "outcome": "The top is a saddle that was converged on DFT's forces, with a negative curvature along its mode. DFT relaxations from its two sides gave the structures before and after it. Those could stop at 0.05 eV/Å, so either may be a shelf and no true minimum.", "top_above_the_reactants_eV": {"rev-vdW-DF2": 2.21, "r²SCAN+rVV10": 2.46, "optB88-vdW": 2.19, "RPBE": 2.26, "range": "0.27 eV, 12% of their mean size (0.27 eV without RPBE)"}, "reaction_energy_eV": {"rev-vdW-DF2": 1.11, "r²SCAN+rVV10": 1.32, "optB88-vdW": 1.06, "RPBE": 1.08, "range": "0.26 eV, 23% of their mean size (0.26 eV without RPBE)", "signs": "agree"}, "rates": {"about": "By transition-state theory, at kT/h over the highest in free energy of the top and the two sides, with no tunnelling, diffusion or count of equivalent paths. Where two fragments meet, a constant is per site, and is to be multiplied by both coverages. The adsorbate's atoms vibrate harmonically on a rigid slab, with imaginary modes and those under 50 cm⁻¹ raised to that, which understates the entropy of what is loosely bound.", "°C": [200, 300, 400], "forward": {"rev-vdW-DF2_zero_point_change_to_the_top_eV": -0.18, "rev-vdW-DF2_prefactor_over_the_top_at_300_°C_per_s": "1.2e+13", "log10_rate_constant_per_s": {"rev-vdW-DF2": [-8.6, -4.7, -2.0], "r²SCAN+rVV10": [-11.2, -6.9, -3.9], "optB88-vdW": [-8.4, -4.6, -1.9], "RPBE": [-9.1, -5.2, -2.4], "range": [2.8, 2.3, 2.0], "range_without_RPBE": [2.8, 2.3, 2.0]}}, "backward": {"rev-vdW-DF2_zero_point_change_to_the_top_eV": -0.07, "rev-vdW-DF2_prefactor_over_the_top_at_300_°C_per_s": "7.4e+12", "log10_rate_constant_per_s": {"rev-vdW-DF2": [1.9, 3.8, 5.2], "r²SCAN+rVV10": [1.5, 3.5, 4.9], "optB88-vdW": [1.5, 3.5, 4.9], "RPBE": [0.9, 3.1, 4.6], "range": [1.0, 0.7, 0.6], "range_without_RPBE": [0.4, 0.3, 0.3]}}}, "in_rev-vdW-DF2": {"apart": {"CH*": "C to 3 Al", "C*": "C to 4 Al and 1 Cu", "H*": "H to 1 Al"}, "along_the_path": {"before": {"eV_against_the_top_on_the_structures_mesh": -2.22, "parting_C1–H2_Å": 1.1, "bonded": "C to 3 Al"}, "top": {"eV_against_the_top_on_the_structures_mesh": 0.0, "parting_C1–H2_Å": 1.74, "bonded": "C to 3 Al; H to 1 Al"}, "after": {"eV_against_the_top_on_the_structures_mesh": -0.64, "parting_C1–H2_Å": 3.2, "bonded": "C to 3 Al; H to 1 Al"}}, "at_the_top": {"bonds_to_the_slab_Å": {"C1–Al(s)": [1.93, 1.93, 2.03], "H2–Al(s)": [1.84]}, "bader_charge_e": -2.62, "bader_charges_e": {"C1": -2.19, "H2": -0.43}, "work_function_eV": {"clean": 4.06, "with_it": 4.29}, "largest_move_of_a_slab_atom_Å": 0.75, "wavenumbers_cm-1": "1182i 399 483 508 595 905", "structure_Å": "C1 0.00 0.00 1.15; H2 -1.22 -1.18 1.52; Al(s) 0.75 -1.45 0.13; Al(s) 1.34 1.37 0.50; Al(s) -1.44 0.74 0.09; Al(s) -2.25 -2.21 0.39"}}, "run_times": ["a search for a fragment's poses with the learned potential PET-MAD (90 atoms): 96 s on 16 vCPUs (AMD EPYC).", "a search for a step's saddles with the learned potential PET-MAD (90 atoms): 461 s on 16 vCPUs (AMD EPYC).", "rev-vdW-DF2 search for a saddle and its ends in our DFT code, with the learned potential PET-MAD choosing the steps, 2 runs (90 atoms): 734 to 844 s each on 16 vCPUs (AMD EPYC).", "rev-vdW-DF2 relaxation of a slab in our DFT code (88 atoms): 45 s on 16 vCPUs (AMD EPYC).", "rev-vdW-DF2 single point on a slab in our DFT code, with a search for lower electronic states, 3 runs (88 to 90 atoms): 23 to 255 s each on 16 vCPUs (AMD EPYC).", "r²SCAN+rVV10 single point on a slab in our DFT code, with a search for lower electronic states, 2 runs (88 to 90 atoms): 96 to 149 s each on 16 vCPUs (AMD EPYC).", "optB88-vdW single point on a slab in our DFT code, with a search for lower electronic states, 2 runs (88 to 90 atoms): 29 to 52 s each on 16 vCPUs (AMD EPYC).", "RPBE single point on a slab in our DFT code, with a search for lower electronic states, 2 runs (88 to 90 atoms): 28 to 41 s each on 16 vCPUs (AMD EPYC).", "searches for saddles and their ends with a learned potential, and not DFT (90 atoms): 18 s on one shared H100.", "rev-vdW-DF2 force constants of an adsorbate by finite differences in our DFT code (90 atoms): 300 s on 16 vCPUs (AMD EPYC)."]}